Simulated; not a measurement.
{"formula": "Sc2FeRuRh4B2", "space_group": "P4/mbm", "property": "Bader charges", "method": {"name": "r²SCAN, with Bader's analysis of the density", "program": "our DFT code", "known_error": "In our tests on over 100 crystals, our DFT code's and VASP's mean charges of an element differed by 0.01 e in the median, and by about 0.3 e at most, in perchlorates, where our DFT code's match a calculation with all the electrons."}, "notes": ["A Bader charge is not an oxidation state: in a salt it's usually smaller, and in an alloy it also counts how the atoms share the space.", "Our own script averages the atoms' charges, and gives any maximum of the density on a bond between two like atoms of a non-metal or metalloid to those atoms.", "Electrons between the atoms, as in an electride, count as an atom's unless the density has a maximum there.", "The remaining notes are on the crystal's structure and ground state.", "r²SCAN can give a metal moments that are too large, or that the real one lacks, and can choose the wrong order."], "structure": {"cell": {"a": 9.3, "c": 3.015}, "sites": [["Sc", "4g", 0.1734, 0.6734, 0], ["Fe", "2a", 0, 0, 0], ["Ru", "2c", 0, 0.5, 0.5], ["Rh", "8j", 0.0723, 0.2141, 0.5], ["B", "4g", 0.3768, 0.8768, 0]], "relaxed_in": "r²SCAN", "starting_structure": "a calculated one from the Materials Project"}, "values": {"mean_charges_e": {"Sc": 1.63, "Fe": 0.58, "Ru": -0.47, "Rh": -0.75, "B": -0.19}, "mean_basin_volumes_Å3": {"Sc": 9.7, "Fe": 11.0, "Ru": 15.3, "Rh": 17.4, "B": 7.6}}, "ground_state": {"method": "r²SCAN", "program": "our DFT code", "energy_above_hull_meV_per_atom": 0, "magnetic_order": "ferromagnetic"}, "run_times": {"this_property": ["Our DFT code, r²SCAN single point with Bader charges (20 atoms, 352 k-points, spin-polarised): 61 s on 16 vCPUs (AMD EPYC)."]}}